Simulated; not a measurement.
{"fragment": "Al(N(CH3)2)3", "formula": "AlC6H18N3", "face": "RuAl(110)", "about": "Part of a network of reactions for the thermal atomic layer deposition of RuAl on itself. The slab was cut from the crystal at rev-vdW-DF2's lattice (a = 2.993 Å), and is 6.3 Å thick, with its lowest 50% of atoms held and Al and Ru outermost. In rev-vdW-DF2 its surface energy is 42% above that of the lowest face that was tried, (100), at chemical potentials midway between those of the film's equilibria with its two neighbouring solids. In rev-vdW-DF2's tests of this slab with Cl, CO and an adatom, a finer k-mesh than the energies' moved an energy of adsorption by up to 0.007 eV (0.4%), a wider cell (where the site was the same) by 0.01 eV (0.6%), and more held layers by 0.05 eV (2.7%), where the percentages are of those energies' mean size. The clean slab has no moment in rev-vdW-DF2, but r²SCAN+rVV10 has a magnetic state that is 1 meV an atom lower, which isn't used.", "method": "Plane-wave PAW DFT. rev-vdW-DF2 made the structures and vibrations, from starts that learned potentials proposed, and r²SCAN+rVV10, optB88-vdW and RPBE are single points on those structures. optB88-vdW is close kin to rev-vdW-DF2, so their agreement shows little, and RPBE has no dispersion, so it binds large fragments too weakly. A star marks what is adsorbed. Each fragment is alone in its cell on a clean face, where a film that grows is crowded and rough. Energies are electronic, with no zero-point energy unless they say so. The slab is Al56Ru56, with its lowest 56 atoms held, in a cell of 1.77 nm² by 25 Å, with a dipole correction. Its k-mesh is 2×2 shifted for structures and 3×3 shifted for energies, which are extrapolated from a Gaussian smearing of 0.2 eV. Each energy had a search for lower electronic states. rev-vdW-DF2's also tested for a magnet, and the other methods have spin only where it found one. Free molecules and solids were relaxed in rev-vdW-DF2 too, in cells and meshes of their own, and each method has one cutoff for them and the slab. Atoms count as bonded within 1.22 times the sum of their covalent radii plus 0.1 Å, and hollows of different stacking aren't told apart. Wavenumbers are with the slab held still, so by the reduced mass the stretch of a bond to one of its atoms is too low, by up to about half where that atom is much the lighter.", "search": "The learned potential PET-MAD relaxed 112 starts, which were made by bringing the free molecule down onto the face, and as that could put its centre on the slab, 72 more that were docked. It then tried 96 changes to the lowest. Another learned potential relaxed 144 more starts. DFT relaxed 3 of the proposed structures.", "known_errors": ["Against 9 binding energies of H, O and small molecules on Ru, Rh and Ir, derived from measurements, the mean absolute error was 0.33 eV (29% of the mean size) in rev-vdW-DF2, 0.49 (43%) in r²SCAN+rVV10, 0.33 (29%) in optB88-vdW and 0.29 (25%) in RPBE. In rev-vdW-DF2, all of them were too strong. RPBE's error is mostly that of NH₃ and two alkanes, which it binds too weakly or not at all. In rev-vdW-DF2, 7 differences between them of over 0.2 eV (0.61 on average) were 25% off, and 100% had the right sign. So rev-vdW-DF2 missed our pass mark (0.2 eV and 25%, with differences under 50% off and 85% right in sign). Trends between faces are barely tested. No measured case had a halogen, a precursor or a large ligand, or was on Mo or a compound.", "In all 26 whole reactions that were checked against tabulated enthalpies (of metal halides, carbonyls and RuO₄), all four methods put the way from the gaseous precursor to the film too far uphill, by a mean 1.6 to 1.9 eV a molecule (47% to 57% of the mean size). Their spread doesn't show this error, and how it's shared among the steps is unknown.", "A random 75 early fragments were searched again, about three times as hard and from another seed. In rev-vdW-DF2 that found a state over 0.1 eV lower (3% of a mean formation energy) in 6 of them, by at most 0.8 eV. The larger ones among them had had about 50 to 65 starts on PET-MAD, where later ones have 112."], "adsorption_energy_eV": {"reaction": "Al(N(CH3)2)3(g) → Al(N(CH3)2)3*", "rev-vdW-DF2": -2.96, "r²SCAN+rVV10": -3.32, "optB88-vdW": -2.93, "RPBE": -0.65, "range": "2.67 eV, 108% of their mean size (0.39 eV without RPBE)", "signs": "agree"}, "formation_energy_eV": {"reaction": "Al(solid) + 6 CH4(g) + 3 NH3(g) → Al(N(CH3)2)3* + 7.5 H2(g)", "rev-vdW-DF2": 2.01, "r²SCAN+rVV10": 2.41, "optB88-vdW": 1.7, "RPBE": 5.81, "range": "4.11 eV, 138% of their mean size (0.71 eV without RPBE)", "signs": "agree"}, "desorption": {"about": "Whole, by detailed balance with an ideal gas, assuming that every collision sticks with no barrier, on 15 sites a nm². It may react sooner. The adsorbate's atoms vibrate harmonically on a rigid slab, with imaginary modes and those under 50 cm⁻¹ raised to that, which understates the entropy of what is loosely bound.", "°C": [200, 300, 400], "rev-vdW-DF2_zero_point_change_on_adsorbing_eV": -0.01, "free_energy_of_adsorption_at_10_Pa_eV": {"rev-vdW-DF2": [-1.4, -1.07, -0.74], "r²SCAN+rVV10": [-1.76, -1.42, -1.09], "optB88-vdW": [-1.37, -1.04, -0.71]}, "log10_rate_constant_per_s": {"rev-vdW-DF2": [-11.1, -5.6, -1.8], "r²SCAN+rVV10": [-14.9, -8.7, -4.5], "optB88-vdW": [-10.8, -5.4, -1.6], "range": [4.1, 3.3, 2.9]}, "unbound_at_this_structure_or_too_weakly_bound_for_a_rate_in": ["RPBE"]}, "in_rev-vdW-DF2": {"bonded": "Al to 1 Al and 2 Ru; N to 1 Ru (×2); H to 1 Ru", "bonds_to_the_slab_Å": {"Al1–Ru(s)": [2.66, 2.67], "Al1–Al(s)": [2.73], "N6–Ru(s)": [2.27], "H18–Ru(s)": [2.0], "N24–Ru(s)": [2.28]}, "own_bonds_Å": {"Al1–N6": 1.93, "C2–N6": 1.48, "N6–C7": 1.48, "C11–H12": 1.17, "Al1–N15": 1.91, "C11–N15": 1.43, "N15–C16": 1.43, "C16–H18": 1.17, "Al1–N24": 1.93, "C20–N24": 1.48, "N24–C25": 1.48}, "bader_charge_e": 0.16, "bader_charges_e": {"Al1": 2.16, "C2": 0.31, "N6": -1.27, "C7": 0.31, "C11": 0.35, "N15": -1.33, "C16": 0.36, "C20": 0.31, "N24": -1.27, "C25": 0.31}, "work_function_eV": {"clean": 4.91, "with_it": 4.07}, "d_band_centre_of_the_bonded_atoms_when_clean_eV": -0.83, "largest_move_of_a_slab_atom_Å": 0.24, "wavenumbers_cm-1": "52 71 76 124 139 151 160 166 180 187 201 212 222 225 249 256 257 262 320 333 345 366 386 419 427 449 456 567 581 607 909 913 936 961 997 1001 1033 1041 1072 1076 1084 1091 1119 1123 1126 1179 1187 1190 1278 1296 1304 1339 1374 1378 1397 1404 1408 1410 1418 1422 1423 1438 1443 1452 1454 1469 2169 2246 2842 2859 2869 2875 2891 2905 2918 2921 2948 2956 3027 3055 3056 3060 3094 3109", "poses_and_their_eV_above_it_on_the_structures_mesh": [["Al to 1 Al and 2 Ru; N to 1 Ru (×2); H to 1 Ru", 0.0], ["Al to 1 Al and 2 Ru; N to 1 Ru (×2)", 0.04], ["Al to 1 Al and 2 Ru; N to 1 Ru (×2)", 0.07]], "structure_Å": "Al1 0.00 0.00 2.24; C2 2.22 1.86 2.99; H3 2.90 1.10 2.59; H4 2.63 2.84 2.70; H5 2.22 1.79 4.10; N6 0.85 1.72 2.46; C7 0.11 2.85 3.03; H8 0.00 2.74 4.13; H9 -0.88 2.98 2.58; H10 0.66 3.80 2.85; C11 2.40 -1.46 3.03; H12 2.82 -1.63 1.95; H13 2.80 -2.30 3.61; H14 2.87 -0.54 3.38; N15 0.97 -1.43 3.05; C16 0.48 -2.77 2.99; H17 1.06 -3.45 3.64; H18 0.61 -3.23 1.92; H19 -0.58 -2.87 3.22; C20 -2.56 -1.34 3.05; H21 -2.15 -2.27 2.63; H22 -2.46 -1.35 4.15; H23 -3.64 -1.33 2.80; N24 -1.91 -0.15 2.46; C25 -2.67 0.99 3.01; H26 -2.52 1.08 4.11; H27 -2.39 1.94 2.54; H28 -3.75 0.86 2.83; Al(s) 0.80 -1.13 -0.12; Ru(s) 0.87 1.48 0.20; Ru(s) -1.69 -0.31 0.20; Ru(s) 0.82 -3.75 -0.01"}, "run_times": ["a search for a fragment's poses with the learned potential PET-MAD (140 atoms): 1,698 s on 16 vCPUs (Intel Xeon).", "relaxations with a learned potential, and not DFT (140 atoms): 24 s on one shared H100.", "rev-vdW-DF2 relaxation of a slab, 4 runs (112 to 140 atoms): 59 to 1,103 s each on 16 vCPUs (AMD EPYC, Intel Xeon).", "rev-vdW-DF2 single point on a slab, with a search for lower electronic states, 3 runs (112 to 140 atoms): 43 to 1,091 s each on 16 vCPUs (AMD EPYC, Intel Xeon).", "r²SCAN+rVV10 single point on a slab, with a search for lower electronic states, 2 runs (112 to 140 atoms): 177 to 267 s each on 16 vCPUs (AMD EPYC).", "optB88-vdW single point on a slab, with a search for lower electronic states, 2 runs (112 to 140 atoms): 132 to 302 s each on 16 vCPUs (Intel Xeon).", "RPBE single point on a slab, with a search for lower electronic states, 2 runs (112 to 140 atoms): 59 to 69 s each on 16 vCPUs (AMD EPYC).", "rev-vdW-DF2 force constants of an adsorbate by finite differences in the DFT code, 5 runs (140 atoms): 797 to 1,953 s each on 16 vCPUs (AMD EPYC, Intel Xeon)."]}